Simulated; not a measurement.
{"formula": "C15H11NO3", "space_group": "P-1", "property": "band gap", "method": {"name": "HSE06, without phonons or spin–orbit coupling, but for the values that name the coupling", "program": "dft", "known_error": ""}, "notes": ["HSE06's band edges were sought on its k-mesh, at points where the ground state's bands lie at or near their edges, and where its own levels pointed to a narrower gap. So a place that symmetry doesn't fix is usually taken from those bands, and is only rough.", "Coordinates of k are in the reciprocal axes of the conventional cell."], "structure": {"cell": {"a": 6.37, "b": 9.653, "c": 10.149, "alpha": 66, "beta": 74.45, "gamma": 75.82}, "sites": [["C", "2i", 0.0277, 0.2021, 0.4438], ["C", "2i", 0.0171, 0.3388, 0.8009], ["C", "2i", 0.0369, 0.3143, 0.9417], ["C", "2i", 0.0655, 0.8484, 0.4086], ["C", "2i", 0.092, 0.7843, 0.6599], ["C", "2i", 0.1147, 0.7454, 0.9146], ["C", "2i", 0.1871, 0.3961, 0.6854], ["C", "2i", 0.1979, 0.3168, 0.1215], ["C", "2i", 0.2202, 0.3488, 0.9647], ["C", "2i", 0.28, 0.8834, 0.3599], ["C", "2i", 0.3072, 0.8201, 0.6114], ["C", "2i", 0.3718, 0.4298, 0.7095], ["C", "2i", 0.3733, 0.9367, 0.2023], ["C", "2i", 0.3901, 0.4072, 0.8503], ["C", "2i", 0.3994, 0.8677, 0.4635], ["H", "2i", 0.0295, 0.1364, 0.6716], ["H", "2i", 0.1251, 0.6873, 0.2186], ["H", "2i", 0.1348, 0.8641, 0.887], ["H", "2i", 0.1929, 0.2295, 0.4069], ["H", "2i", 0.1755, 0.4154, 0.5743], ["H", "2i", 0.2789, 0.676, 0.9115], ["H", "2i", 0.3717, -0.0029, 0.9437], ["H", "2i", 0.4036, 0.8088, 0.6892], ["H", "2i", 0.4346, 0.105, 0.5731], ["H", "2i", 0.5006, 0.4759, 0.6174], ["H", "2i", 0.4718, 0.5621, 0.1297], ["O", "2i", 0.27, 0.9475, 0.11], ["O", "2i", 0.3274, 0.3361, 0.1803], ["O", "2i", 0.4272, 0.0277, 0.8334], ["N", "2i", 0.0016, 0.7385, 0.8094]], "relaxed_in": "r²SCAN+rVV10", "starting_structure": "a measured one from the Crystallography Open Database"}, "values": {"band_gap_eV": 3.6, "gap_type": "indirect", "valence_top_at": "Γ", "conduction_bottom_at": "zone-boundary point k = (0, 0.5, 0.5)", "least_direct_gap_eV": 3.68, "least_direct_gap_at": "near k = (0.1, 0.04, 0.27)", "band_gap_with_spin_orbit_eV": 3.6}, "ground_state": {"method": "r²SCAN+rVV10", "program": "dft", "energy_above_hull_meV_per_atom": 173, "band_gap_eV": 2.93, "magnetic_order": "none"}, "notes_on_the_results": {"notes": ["Spin–orbit coupling doesn't change the gap in r²SCAN on this structure, and so is taken not to change HSE06's.", "The remaining notes are on the crystal's structure and ground state.", "Its volume ends 7% smaller than in the measured structure from which it began. The calculation leaves out thermal and zero-point expansion."]}, "run_times": {"this_property": ["HSE06 single point with band energies (60 atoms, 24 k-points, bands at 8 k-points): 54 s on 32 vCPUs (Intel Xeon).", "r²SCAN single point, 2 runs (60 atoms): 16 s (24 k-points) and 19 s (72 k-points) on 16 vCPUs (Intel Xeon).", "r²SCAN single point with band energies, 4 runs (60 atoms, 24 k-points): from 7 s (bands at 17 k-points) to 44 s (bands at 84 k-points) on 16 vCPUs, summing to 85 s.", "r²SCAN+SOC single point with band energies (60 atoms, 24 k-points, with a search for the band edges over many further k-points): 20 s on 16 vCPUs (AMD EPYC).", "Together these used 66 vCPU-minutes.", "Of these, the runs added for a study of the band edges with spin–orbit coupling (methods run: r²SCAN, r²SCAN+SOC) used 37 vCPU-minutes.", "A calculation may also rest on runs that weren't added for it."]}}